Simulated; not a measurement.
{"title": "Ligand exchange on a hydrogen-ended face, on Si(100)-(2×1), with one H on each dimer atom: SiH₃(NSi₂H₆) binds at Si–H and loses NSi₂H₆ as disilazane", "sort": "ligand exchange on a hydrogen-ended face", "process": "Steps of this sort occur in a precursor's half-cycle of atomic layer deposition. These molecules and this surface are one of many combinations that were calculated for comparison, and need not be a working process.", "equation": "Si–H* + SiH₃(NSi₂H₆) → Si–SiH₃* + disilazane", "notation": "A star marks what is bound to the surface. NSi₂H₆ is disilylamido.", "surface": "Si(100)-(2×1), with one H on each dimer atom", "molecules": ["SiH₃(NSi₂H₆), trisilylamine (TSA)", "disilazane"], "series": [{"series": "on several surfaces: SiH₃(NSi₂H₆) binds at X–H and loses NSi₂H₆ as disilazane", "what_changes": "the surface", "here": "Si(100)-(2×1), with one H on each dimer atom"}, {"series": "on Si(100)-(2×1), with one H on each dimer atom: SiH₃L binds at Si–H and loses L as HL", "what_changes": "the ligand L", "here": "NSi₂H₆"}], "method": {"slab": "The slab was cut from the bulk crystal, with 7 atomic layers and an H-capped back. The lowest 2 layers and their H are held. The cell has r²SCAN+rVV10's own lattice constants. This is the flat monohydride, whereas a wafer that was last cleaned in HF is rougher and richer in H. For this record DFT relaxed all but the 32 held atoms of the slab's 80 (Si₅₆H₂₄), in a periodic cell of 10.87 by 10.87 Å at 90° (1.18 nm²) that is 27.5 Å high. Any DFT that went into making the slab beforehand, as for its lattice constants, was done in our DFT code, another plane-wave PAW code.", "dft": "Plane-wave PAW DFT in VASP 6.6.1, with a cutoff of 500 eV, a 2×2 mesh of k-points shifted from Γ by 0.5 and 0.5 of a step, Gaussian smearing of 0.01 eV and a dipole correction. Each gas is one molecule in a box, at the same cutoff. The PAW datasets are VASP's H_GW, N_GW_new and Si, whose projectors are applied in real space on slabs. Structures were converged on r²SCAN+rVV10's own forces, to 0.03 eV/Å unless a doubt says otherwise, by our optimiser, in which a learned potential only chooses the next point. Each energy is then a single point from a fresh start, with its total moment held at a whole number. Where a closed shell on a slab had orbitals that polarise easily, or a narrow gap, a start with opposed moments was tried too, and a triplet if that won, if the gap was narrow or, in r²SCAN+rVV10, if one atom had filled and empty levels close together. A molecule with a small gap was tried at other total moments. Other methods began from r²SCAN+rVV10's moments, and on a slab kept an open shell's total. The lowest state is given, and that search can miss a lower one. The values in HSE06-D3(BJ), rev-vdW-DF2 and RPBE are such single points on r²SCAN+rVV10's structures, and not those methods' own minima or saddles. RPBE has no dispersion term, so can put a state that dispersion binds, as it does a large adsorbed molecule, far too high. Short launches in RPBE start each run, seed its spins, and print the charges of r²SCAN+rVV10's orbitals, which they then hold still. Their energies and forces, of which VASP can warn, aren't used.", "search": "Paths were searched with the potential PET-MAD (PET-MAD-S 1.6, learned from r²SCAN without spin), with D3(BJ) added. From 1 choice of reacting atoms it relaxed 213 poses with the bonds half made, tried to climb from 25 of them to saddles, and drove the bonds from 20 other starts, and found 38 paths, repeats included. A second learned potential made 141 further searches for saddles and relaxed 200 poses of the adsorbed gas. The path that is given began as the second potential's proposal. 6 of the lowest paths were then tried in DFT. The record gives one that runs downhill from the gas if there is one, and otherwise the lowest, preferring those without side reactions. Each saddle has a negative curvature in DFT, and was followed down on both sides. A lower path, or another reaction altogether, may exist. Any barrier between the gas and the path's start wasn't searched for in DFT.", "clusters": "A value “on a cluster” is the slab's in HSE06-D3(BJ), plus the named method's less HSE06-D3(BJ)'s on H19NSi7, which is cut from each structure around the reacting atoms, with H on its 8 cut bonds. A gas is its own cluster. Those runs are PySCF's, all-electron and scalar-relativistic (X2C), with density fitting and no counterpoise correction. The functionals are in x2c-TZVPPall with added diffuse functions, and the VV10 and rVV10 terms are evaluated on densities that were converged without them. CCSD(T) is on restricted Hartree–Fock orbitals in x2c-TZVPPall, with a frozen core, and without the empty natural orbitals that MP2 and HSE06 hardly fill. MP2 adds those orbitals and the step to x2c-QZVPPall with diffuse functions, without extrapolating. Whatever the cluster leaves out, such as most of a molecule's binding by dispersion, stays the hybrid's. As a test of the cut, the change from r²SCAN+rVV10 to HSE06-D3(BJ) in the barrier differs by 0.06 eV between cluster and slab, or 4% of that value. In six other cases, ωB97M-V's values on a cluster lay a mean 0.07 eV (6%) from its values on the whole slab in our DFT code, mostly binding more, and 0.19 eV (25%) for one adsorption.", "zero_point_terms": "They are harmonic, from the vibrations of 19 atoms at and around the reacting bonds, with all the others held. Each is for r²SCAN+rVV10's own states, and needn't suit a method whose value is between others. DFT's are from central differences of 0.03 Å, which soften the turning of an X–H, so that a free H₂'s or HF's reads up to about 200i cm⁻¹. "}, "known_errors": ["This sort of step hasn't been checked against measurements. Where 17 of our saddles' energies from the gas were set against experiments, mostly for small molecules on silicon and metals, r²SCAN+rVV10 was off by 0.38 eV on average (70% of their mean size), and too low in 16. On the same structures the error was 0.30 eV (55%) in rev-vdW-DF2, 0.28 eV (51%) in RPBE. These checks, and any counts of repeated searches, are from calculations in our DFT code, another code. On our DFT code's structures for 81 cases, VASP's barriers and energies differed from that code's by a mean 0.016 eV in r²SCAN+rVV10 (1.4% of their mean size), by 0.009 eV or less in HSE06-D3(BJ) and RPBE (under 1%), and by 0.031 eV in rev-vdW-DF2 (3%). In the 38 quickest of 64 cases that were repeated whole, r²SCAN+rVV10's values differed by a median 0.013 eV (1%). But three of those searches ended with another path or site, and had values up to fourfold, or 1.5 eV, apart.", "In 97 random steps of this kind, searched with one potential, a second search with twice the tries found a path more than 0.1 eV lower, or one with no barrier, in 16, where barriers averaged 0.9 eV. Three slower ones hadn't ended, and neither search can find a mechanism that wasn't among its routes.", "In our DFT code, a finer k-mesh moved barriers and reaction energies by under 0.01 eV on average (under 1%), and by 0.17 eV at most.", "Energies are electronic ones, extrapolated to no smearing, with no zero-point, thermal or entropy terms and no spin–orbit coupling. They hold for this slab and coverage, and the slab's size wasn't varied for this case."], "reacting_bonds": {"site_and_mechanism": "at a SiH bonded to three Si, with that group's own hydrogen", "bonds_to_form": ["H79–N86", "Si81–Si55"], "bonds_to_break": ["Si55–H79"], "bonds_free_to_break_or_stay": ["Si81–N86"]}, "outcome": "One saddle was found on the path.", "values": [{"quantity": "barrier", "definition": "The energy of the saddle less that of the path's start.", "eV": {"r²SCAN+rVV10": 1.67, "CCSD(T) on a cluster": 1.81, "HSE06-D3(BJ)": 1.51, "rev-vdW-DF2": 1.51, "RPBE": 1.68, "ωB97M-V on a cluster": 1.78}, "agreement": "The slab's 3 methods with dispersion span 0.16 eV, or 10% of r²SCAN+rVV10's value.", "zero_point_term_to_add_eV": {"r²SCAN+rVV10": 0.05}}, {"quantity": "saddle's energy from the gas", "definition": "The energy of the saddle less that of the reactants apart. It's negative where the saddle lies below the gas's level.", "eV": {"r²SCAN+rVV10": 1.22, "CCSD(T) on a cluster": 1.22, "HSE06-D3(BJ)": 0.87, "rev-vdW-DF2": 1.02, "RPBE": 2.03, "ωB97M-V on a cluster": 1.18}, "agreement": "The slab's 3 methods with dispersion agree on the sign, and span 0.35 eV, or 29% of r²SCAN+rVV10's value. RPBE, without dispersion, has the same sign as r²SCAN+rVV10.", "zero_point_term_to_add_eV": {"r²SCAN+rVV10": 0.08}}, {"quantity": "reverse barrier", "definition": "The energy of the saddle less that of the path's end.", "eV": {"r²SCAN+rVV10": 1.28, "CCSD(T) on a cluster": 1.35, "HSE06-D3(BJ)": 1.21, "rev-vdW-DF2": 1.16, "RPBE": 1.57, "ωB97M-V on a cluster": 1.29}, "agreement": "The slab's 3 methods with dispersion span 0.12 eV, or 9% of r²SCAN+rVV10's value.", "zero_point_term_to_add_eV": {"r²SCAN+rVV10": 0.03}}, {"quantity": "largest rise", "definition": "Each method's own largest rise from one state to a later one, between the reactants and the products, among the states that it calculated. In r²SCAN+rVV10 it's from the path's start to the saddle.", "eV": {"r²SCAN+rVV10": 1.67, "CCSD(T) on a cluster": 1.81, "HSE06-D3(BJ)": 1.51, "rev-vdW-DF2": 1.51, "RPBE": 2.03, "ωB97M-V on a cluster": 1.78}, "agreement": "The slab's 3 methods with dispersion span 0.16 eV, or 10% of r²SCAN+rVV10's value.", "zero_point_term_to_add_eV": {"r²SCAN+rVV10": 0.05}}, {"quantity": "adsorption energy", "definition": "The energy of the path's start less that of the reactants apart. It's negative where the gas binds, before it reacts. Only places near the reacting sites were searched.", "eV": {"r²SCAN+rVV10": -0.44, "CCSD(T) on a cluster": -0.58, "HSE06-D3(BJ)": -0.64, "rev-vdW-DF2": -0.49, "RPBE": 0.35, "ωB97M-V on a cluster": -0.6}, "agreement": "The slab's 3 methods with dispersion agree on the sign, and span 0.20 eV, or 45% of r²SCAN+rVV10's value. RPBE, without dispersion, has the opposite sign to r²SCAN+rVV10.", "zero_point_term_to_add_eV": {"r²SCAN+rVV10": 0.03}}, {"quantity": "reaction energy", "definition": "The energy of the products apart less that of the reactants apart. It's negative where the step releases energy. The surface after was relaxed from this path's end, and may not be in its lowest form.", "eV": {"r²SCAN+rVV10": 0.24, "CCSD(T) on a cluster": 0.24, "HSE06-D3(BJ)": 0.06, "rev-vdW-DF2": 0.17, "RPBE": 0.2, "ωB97M-V on a cluster": 0.26}, "agreement": "The slab's 3 methods with dispersion agree on the sign, and span 0.18 eV, or 75% of r²SCAN+rVV10's value. RPBE, without dispersion, has the same sign as r²SCAN+rVV10.", "zero_point_term_to_add_eV": {"r²SCAN+rVV10": 0.03}}, {"quantity": "reaction energy before anything leaves", "definition": "The energy of the path's end less that of the reactants apart.", "eV": {"r²SCAN+rVV10": -0.05, "CCSD(T) on a cluster": -0.12, "HSE06-D3(BJ)": -0.34, "rev-vdW-DF2": -0.13, "RPBE": 0.46, "ωB97M-V on a cluster": -0.12}, "agreement": "The slab's 3 methods with dispersion agree on the sign, and span 0.29 eV. RPBE, without dispersion, has the opposite sign to r²SCAN+rVV10.", "zero_point_term_to_add_eV": {"r²SCAN+rVV10": 0.05}}, {"quantity": "desorption energy of what leaves", "definition": "The energy of the products apart less that of the path's end. It includes the surface's relaxation afterwards, and no barrier to it was searched for.", "eV": {"r²SCAN+rVV10": 0.29, "CCSD(T) on a cluster": 0.37, "HSE06-D3(BJ)": 0.4, "rev-vdW-DF2": 0.3, "RPBE": -0.26, "ωB97M-V on a cluster": 0.37}, "agreement": "The slab's 3 methods with dispersion agree on the sign, and span 0.11 eV, or 38% of r²SCAN+rVV10's value. RPBE, without dispersion, has the opposite sign to r²SCAN+rVV10.", "zero_point_term_to_add_eV": {"r²SCAN+rVV10": -0.03}}], "rate_constants": {"about": "log₁₀ of rates in s⁻¹ over one saddle at one site, by harmonic transition-state theory. Each takes its method's energies, and r²SCAN+rVV10's quantum vibrations of the atoms that the zero-point terms cover, with those under 50 cm⁻¹ raised to that. The spread is that of the methods with dispersion. It isn't the whole error, since tunnelling, other paths, anharmonic motion and the other atoms' entropy are left out. None is given where a barrier is too low for the theory, or from a molecule that the method binds by under 3kT. They haven't been checked against measurements, and aren't rates of growth or etching.", "tables": [{"of": "From the gas over the saddle. It's for a free site and an ideal gas at 1 Torr, and holds while adsorbed molecules mostly desorb again. None is given where they would mostly fill the site.", "rates": [{"celsius": 100, "log10_per_second": {"r²SCAN+rVV10": -18.1, "CCSD(T) on a cluster": -18.1, "HSE06-D3(BJ)": -13.3, "rev-vdW-DF2": -15.4, "RPBE": -29.0, "ωB97M-V on a cluster": -17.5}, "spread_in_decades": 4.8}, {"celsius": 200, "log10_per_second": {"r²SCAN+rVV10": -14.3, "CCSD(T) on a cluster": -14.2, "HSE06-D3(BJ)": -10.5, "rev-vdW-DF2": -12.1, "RPBE": -22.9, "ωB97M-V on a cluster": -13.8}, "spread_in_decades": 3.8}, {"celsius": 300, "log10_per_second": {"r²SCAN+rVV10": -11.7, "CCSD(T) on a cluster": -11.7, "HSE06-D3(BJ)": -8.6, "rev-vdW-DF2": -10.0, "RPBE": -18.9, "ωB97M-V on a cluster": -11.3}, "spread_in_decades": 3.1}, {"celsius": 400, "log10_per_second": {"r²SCAN+rVV10": -9.9, "CCSD(T) on a cluster": -9.9, "HSE06-D3(BJ)": -7.3, "rev-vdW-DF2": -8.5, "RPBE": -16.0, "ωB97M-V on a cluster": -9.6}, "spread_in_decades": 2.6}]}, {"of": "From the path's start over the saddle. The molecule can desorb instead, so this doesn't rank gases by how readily they react.", "rates": [{"celsius": 100, "log10_per_second": {"r²SCAN+rVV10": -11.2, "CCSD(T) on a cluster": -13.1, "HSE06-D3(BJ)": -9.1, "rev-vdW-DF2": -9.1, "RPBE": null, "ωB97M-V on a cluster": -12.7}, "spread_in_decades": 4.0}, {"celsius": 200, "log10_per_second": {"r²SCAN+rVV10": -6.3, "CCSD(T) on a cluster": -7.8, "HSE06-D3(BJ)": -4.6, "rev-vdW-DF2": -4.6, "RPBE": null, "ωB97M-V on a cluster": -7.5}, "spread_in_decades": 3.2}, {"celsius": 300, "log10_per_second": {"r²SCAN+rVV10": -3.1, "CCSD(T) on a cluster": -4.3, "HSE06-D3(BJ)": -1.7, "rev-vdW-DF2": -1.7, "RPBE": null, "ωB97M-V on a cluster": -4.1}, "spread_in_decades": 2.6}, {"celsius": 400, "log10_per_second": {"r²SCAN+rVV10": -0.9, "CCSD(T) on a cluster": -1.9, "HSE06-D3(BJ)": 0.3, "rev-vdW-DF2": 0.3, "RPBE": null, "ωB97M-V on a cluster": -1.7}, "spread_in_decades": 2.2}]}, {"of": "Backwards from the path's end over the saddle. The molecule can desorb instead, so this doesn't rank gases by how readily they react.", "rates": [{"celsius": 100, "log10_per_second": {"r²SCAN+rVV10": -6.8, "CCSD(T) on a cluster": -7.7, "HSE06-D3(BJ)": -5.8, "rev-vdW-DF2": -5.1, "RPBE": null, "ωB97M-V on a cluster": -7.0}, "spread_in_decades": 2.6}, {"celsius": 200, "log10_per_second": {"r²SCAN+rVV10": -3.1, "CCSD(T) on a cluster": -3.9, "HSE06-D3(BJ)": -2.4, "rev-vdW-DF2": -1.9, "RPBE": null, "ωB97M-V on a cluster": -3.3}, "spread_in_decades": 2.0}, {"celsius": 300, "log10_per_second": {"r²SCAN+rVV10": -0.8, "CCSD(T) on a cluster": -1.4, "HSE06-D3(BJ)": -0.2, "rev-vdW-DF2": 0.3, "RPBE": null, "ωB97M-V on a cluster": -1.0}, "spread_in_decades": 1.7}, {"celsius": 400, "log10_per_second": {"r²SCAN+rVV10": 0.8, "CCSD(T) on a cluster": 0.3, "HSE06-D3(BJ)": 1.4, "rev-vdW-DF2": 1.7, "RPBE": null, "ωB97M-V on a cluster": 0.7}, "spread_in_decades": 1.4}]}]}, "notes": ["A separate search over sites and conformers found no product of this equation alone that lies more than 0.05 eV below this path's.", "HSE06-D3(BJ)'s exact exchange is on VASP's coarser grid (PRECFOCK = Fast). "], "states": {"about": "All of these are r²SCAN+rVV10's, unless a key names another method. An atom's number is its place in the cell, and a bonded neighbour is any atom within about 1.3 times the sum of the covalent radii, which at a saddle can be a mere contact. Energies count from the surface before the step, with any arriving gas far away. An imaginary wavenumber is from DFT's curvature along a direction that the optimiser's model gave, so its size is roughly a lower limit. Stiff vibrations are the harmonic ones above 1300 cm⁻¹, of the atoms around the reacting bonds alone. A slab's gap and edges are those of the whole thin slab at its k-points, surface states and underside included, so they aren't the material's own. Those points omit Γ, so they can overstate even the slab's gap, and serve only to compare states. Where a molecule has no bound empty level, its LUMO is a state of its box. The dipole is the whole cell's, and is positive where its positive end is on top. Bader's charges are left out where their basins were doubtful, and on a slab with covalent bonds between like atoms, where their signs can mislead. Hirshfeld's are on another scale, and are usually several times smaller. ", "in_order": [{"state": "the surface before the step", "is": "a minimum", "lengths_Å": {"Si55–H79": 1.49}, "stiff_vibrations_per_cm": [2153, 2159], "bonded_neighbours_Å": {"Si55": "H79 1.49, Si47 2.35, Si42 2.36, Si54 2.41", "H79": "Si55 1.49"}, "hirshfeld_charges_e": {"Si55": 0.07, "H79": -0.07}, "gap_eV": {"r²SCAN+rVV10": 1.69, "HSE06-D3(BJ)": 2.12}, "band_edges_from_the_vacuum_eV": {"r²SCAN+rVV10": {"highest_filled": -5.25, "lowest_empty": -3.56}, "HSE06-D3(BJ)": {"highest_filled": -5.5, "lowest_empty": -3.38}}, "dipole_e_Å": 0.04}, {"state": "the arriving gas", "is": "a molecule of Si₃NH₉", "lengths_Å": {"Si81–N86": 1.73}, "bonded_neighbours_Å": {"Si81": "H84 1.48, H83 1.48, H82 1.48, N86 1.73", "N86": "Si85 1.73, Si87 1.73, Si81 1.73"}, "hirshfeld_charges_e": {"Si81": 0.35, "N86": -0.35}, "homo_lumo_gap_eV": {"r²SCAN+rVV10": 5.71, "HSE06-D3(BJ)": 6.39}}, {"state": "the path's start", "is": "a minimum", "energy_eV": -0.44, "lengths_Å": {"H79–N86": 2.77, "Si81–Si55": 4.31, "Si55–H79": 1.49, "Si81–N86": 1.74}, "bonded_neighbours_Å": {"Si55": "H79 1.49, Si47 2.35, Si42 2.35, Si54 2.41", "H79": "Si55 1.49", "Si81": "H82 1.48, H83 1.48, H84 1.49, N86 1.74", "N86": "Si87 1.73, Si85 1.73, Si81 1.74"}, "hirshfeld_charges_e": {"Si55": 0.07, "H79": -0.07, "Si81": 0.34, "N86": -0.35}, "gap_eV": {"r²SCAN+rVV10": 1.69, "HSE06-D3(BJ)": 2.12}, "dipole_e_Å": 0.05}, {"state": "the saddle", "is": "a saddle", "energy_eV": 1.22, "lengths_Å": {"H79–N86": 1.06, "Si81–Si55": 3.06, "Si55–H79": 2.32, "Si81–N86": 1.87}, "angles_deg": {"Si55–H79–N86": 138, "Si81–N86–H79": 97, "H79–Si55–Si81": 47, "N86–Si81–Si55": 76}, "bonded_neighbours_Å": {"Si55": "Si47 2.37, Si42 2.37, Si54 2.42", "H79": "N86 1.06", "Si81": "H82 1.47, H84 1.47, H83 1.50, N86 1.87", "N86": "H79 1.06, Si87 1.81, Si85 1.83, Si81 1.87"}, "hirshfeld_charges_e": {"Si55": -0.09, "H79": 0.07, "Si81": 0.3, "N86": -0.23}, "gap_eV": {"r²SCAN+rVV10": 1.58, "HSE06-D3(BJ)": 1.98}, "dipole_e_Å": 0.79}, {"state": "the path's end", "is": "a minimum", "energy_eV": -0.05, "lengths_Å": {"H79–N86": 1.01, "Si81–Si55": 2.33, "Si55–H79": 5.75, "Si81–N86": 4.25}, "bonded_neighbours_Å": {"Si55": "Si81 2.33, Si42 2.36, Si47 2.36, Si54 2.41", "H79": "N86 1.01", "Si81": "H83 1.48, H82 1.49, H84 1.49, Si55 2.33", "N86": "H79 1.01, Si85 1.72, Si87 1.72"}, "hirshfeld_charges_e": {"Si55": 0.01, "H79": 0.12, "Si81": 0.2, "N86": -0.33}, "gap_eV": {"r²SCAN+rVV10": 1.7, "HSE06-D3(BJ)": 2.13}, "dipole_e_Å": -0.02}, {"state": "the surface after the step", "is": "a minimum", "lengths_Å": {"Si81–Si55": 2.33}, "stiff_vibrations_per_cm": [2150, 2194, 2208, 2209], "bonded_neighbours_Å": {"Si55": "Si81 2.33, Si47 2.36, Si42 2.36, Si54 2.41", "Si81": "H82 1.49, H83 1.49, H84 1.49, Si55 2.33"}, "hirshfeld_charges_e": {"Si55": 0.01, "Si81": 0.2}, "gap_eV": {"r²SCAN+rVV10": 1.7, "HSE06-D3(BJ)": 2.13}, "band_edges_from_the_vacuum_eV": {"r²SCAN+rVV10": {"highest_filled": -5.27, "lowest_empty": -3.57}, "HSE06-D3(BJ)": {"highest_filled": -5.52, "lowest_empty": -3.4}}, "dipole_e_Å": 0.03}, {"state": "the leaving gas", "is": "a molecule of Si₂NH₇", "lengths_Å": {"H79–N86": 1.01}, "stiff_vibrations_per_cm": [2188, 2193, 2208, 2214, 2234, 2243, 3537], "bonded_neighbours_Å": {"H79": "N86 1.01", "N86": "H79 1.01, Si85 1.72, Si87 1.72"}, "hirshfeld_charges_e": {"H79": 0.12, "N86": -0.33}, "homo_lumo_gap_eV": {"r²SCAN+rVV10": 5.83, "HSE06-D3(BJ)": 6.37}}]}, "structures": {"about": "Positions in Å of the reacting groups and the atoms that hold them, with the vacuum along +z. The slab is periodic in its plane, so two bonded atoms may be printed a cell apart. The minima and saddles are r²SCAN+rVV10's.", "the path's start": "Si42 6.87 9.43 13.73; Si47 9.59 12.16 13.71; Si54 10.37 8.66 14.94; Si55 8.67 10.37 14.92; H79 8.30 10.76 16.31; Si81 7.63 11.71 18.89; H82 9.06 11.31 18.86; H83 7.30 12.23 20.24; H84 7.40 12.79 17.90; Si85 5.13 10.65 17.68; N86 6.64 10.34 18.48; Si87 7.27 8.74 18.73; H88 4.56 11.91 18.21; H89 5.31 10.81 16.21; H90 4.20 9.52 17.93; H91 8.14 8.76 19.92; H92 6.15 7.79 18.93; H93 8.09 8.27 17.57", "the saddle": "Si42 6.93 9.47 13.71; Si47 9.55 12.11 13.75; Si54 10.32 8.70 14.94; Si55 8.61 10.41 15.10; H79 7.35 9.83 16.97; Si81 8.07 11.81 17.77; H82 9.50 11.49 17.88; H83 7.66 12.30 19.13; H84 7.63 12.85 16.81; Si85 5.21 10.70 17.40; N86 6.95 10.31 17.82; Si87 7.14 9.33 19.32; H88 4.90 11.93 18.14; H89 5.22 10.87 15.94; H90 4.41 9.56 17.88; H91 8.55 9.44 19.74; H92 6.23 9.88 20.34; H93 6.78 7.94 18.97", "the path's end": "Si42 6.87 9.44 13.73; Si47 9.58 12.15 13.70; Si54 10.36 8.67 14.93; Si55 8.66 10.37 14.95; H79 5.21 7.74 18.72; Si81 8.19 10.95 17.16; H82 9.46 11.31 17.85; H83 7.57 9.80 17.86; H84 7.27 12.12 17.23; Si85 4.13 9.66 17.90; N86 5.07 8.71 18.98; Si87 5.91 9.23 20.40; H88 3.44 10.72 18.69; H89 4.93 10.35 16.85; H90 3.14 8.79 17.23; H91 7.25 8.59 20.47; H92 6.06 10.71 20.31; H93 5.18 8.92 21.65"}, "run_times": ["search for the step's paths with the learned potential PET-MAD and D3(BJ) (93 atoms): 2,562 s on 16 vCPUs (AMD EPYC).", "first guesses at the step's saddles with the learned potential PET-MAD and D3(BJ) (93 atoms): 232 s on 16 vCPUs (AMD EPYC).", "searches for saddles and their ends with a learned potential, and not DFT, 3 runs (93 atoms): 17 to 159 s each on one shared H100.", "relaxations with a learned potential, and not DFT, 2 runs (83 to 93 atoms): 13 to 18 s each on one shared H100.", "checks of the proposed structures with the learned potential PET-MAD and D3(BJ), 2 runs (93 atoms): 43 to 144 s each on 8 vCPUs (AMD EPYC, Intel Xeon).", "search for the lowest product with the learned potential PET-MAD and D3(BJ) (93 atoms): 233 s on 16 vCPUs (AMD EPYC).", "single points of a molecule or a capped cluster in HSE06-D3(BJ), ωB97M-V, r²SCAN+rVV10, in a triple-zeta basis, in PySCF, 7 runs (10 to 27 atoms): 37 to 363 s each on 8 vCPUs (AMD EPYC, Intel Xeon).", "CCSD(T) of a molecule or a capped cluster in a triple-zeta basis, with MP2 in a quadruple-zeta one, in PySCF, 4 runs (10 to 17 atoms): 26 to 159 s each on 8 vCPUs (AMD EPYC, Intel Xeon).", "CCSD(T) of a molecule or a capped cluster in a triple-zeta basis, with MP2 in a quadruple-zeta one, in PySCF, 3 runs (27 atoms): 1,111 to 1,203 s each on 16 vCPUs (AMD EPYC)."]}